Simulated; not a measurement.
{"formula": "BaNd2MnS5", "space_group": "I4/mcm", "property": "electric field gradients and quadrupole couplings", "method": {"name": "r²SCAN", "program": "our DFT code", "known_error": "In our tests on 74 crystals, none a known magnet or with a U, 83 quadrupole couplings lay typically 10% from the measured ones, but small ones can be far off, and in four salts with nearly degenerate d orbitals Fe's Mössbauer splittings were mostly 1.6 to 3 times too large."}, "notes": ["The gradients are for atoms at rest. Vzz is the tensor's principal value of largest size. A coupling is the size of eQVzz/h, for the isotope's tabulated quadrupole moment Q (Stone, IAEA, INDC(NDS)-0833, 2021). A site's number counts its element's sites in the structure's order.", "The gradients are those of the magnetic state, whose order, uneven filling of the orbitals or slight distortion can give a site a gradient or an asymmetry that the structure's symmetry forbids. Where it makes a site's atoms differ, the largest is given. An NQR line leaves out the hyperfine field of that order, which would split it.", "Any hyperfine field from the 4f moments of Nd is left out.", "The remaining notes are on the crystal's structure and ground state.", "Nd is calculated as trivalent, with its 4f electrons held in the core, so their moment and levels are left out. Its PAW file is pslibrary's, regenerated with an added f projector that was set by agreement with VASP.", "r²SCAN can choose the wrong magnetic order, or give one to a crystal that really has none."], "caution": "The crystal's structure or ground state is in some doubt; see the notes after the results.", "structure": {"cell": {"a": 7.911, "c": 13.772}, "sites": [["Ba", "4a", 0, 0, 0.25], ["Nd", "8h", 0.1618, 0.6618, 0], ["Mn", "4b", 0, 0.5, 0.25], ["S", "4c", 0, 0, 0], ["S", "16l", 0.1509, 0.6509, 0.3668]], "relaxed_in": "r²SCAN", "starting_structure": "a measured one from the Crystallography Open Database"}, "values": {"sites": {"Ba": {"Vzz_1e21_V_per_m2": -3.58, "asymmetry": 0.0, "isotope": "137Ba", "quadrupole_coupling_size_MHz": 20.4, "highest_NQR_line_MHz": 10.2}, "Nd": {"Vzz_1e21_V_per_m2": null}, "Mn": {"Vzz_1e21_V_per_m2": -3.68, "asymmetry": 0.0, "Vzz_axis": "along c", "isotope": "55Mn", "quadrupole_coupling_size_MHz": 29.3, "highest_NQR_line_MHz": 8.8}, "S1": {"Vzz_1e21_V_per_m2": -3.32, "asymmetry": 0.0, "isotope": "33S", "quadrupole_coupling_size_MHz": 5.57, "highest_NQR_line_MHz": 2.79}, "S2": {"Vzz_1e21_V_per_m2": 1.73, "asymmetry": 0.43, "isotope": "33S", "quadrupole_coupling_size_MHz": 2.9, "highest_NQR_line_MHz": 1.49}}}, "ground_state": {"method": "r²SCAN", "program": "our DFT code", "energy_above_hull_meV_per_atom": 8, "magnetic_order_without_4f_moments": "antiferromagnetic"}, "notes_on_the_results": {"notes": ["In 10²¹ V/m², Vzz comes out as −2.83 (asymmetry 0.57) at Nd. That isn't given as a value, since the 4f electrons are frozen as a round shell, which leaves out their own gradient.", "By Löwdin's projections, Mn's d orbitals hold 5.42 electrons, and dxy + dx²−y² − (dxz + dyz)/2 − dz² is −0.05, with z along the axis of Vzz. These counts move charge from anions to cations, so they compare only between sites with like neighbours, and to about 0.03 electron. A positive imbalance makes Vzz more positive, but uneven p orbitals, which aren't counted, often outweigh it.", "The remaining notes are on the crystal's structure and ground state.", "Without a U, the gap in r²SCAN of a compound with moments on an open d shell can be several times too narrow."]}, "run_times": {"this_property": ["Our DFT code, r²SCAN single point with electric field gradients (18 atoms, 5×5×5 k-mesh, spin-polarised): 24 s on 16 vCPUs (AMD EPYC).", "Our DFT code, r²SCAN single point (18 atoms, 5×5×5 k-mesh, spin-polarised): 35 s on 16 vCPUs (AMD EPYC).", "Together these used 16 vCPU-minutes."]}}